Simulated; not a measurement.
{"formula": "CaC2O2N2", "space_group": "R3c", "property": "spin–orbit splittings at the band edges", "method": {"name": "r²SCAN with spin–orbit coupling", "program": "dft", "known_error": "In our tests on 11 semiconductors with no atom heavier than tellurium, r²SCAN's split-off energies were typically 5% under the measured ones (in Carrier and Wei, arXiv:cond-mat/0403409), while its gaps are usually too narrow, and its spin splittings have had only one test against measurement (Sakano et al., arXiv:1205.3005)."}, "notes": ["The bands, and so the gap, were made self-consistent with spin–orbit coupling, with no atom moved.", "Coordinates of k are in the reciprocal axes of the conventional cell.", "The remaining notes are on the crystal's structure and ground state.", "The gap in r²SCAN is typically 20 to 30% too narrow, by our tests."], "structure": {"cell": {"a": 11.503, "c": 12.074}, "sites": [["Ca", "18b", 0.0063, 0.3585, 0], ["C", "18b", 0.122, 0.0158, 0.1428], ["C", "18b", 0.1307, 0.0441, 0.883], ["O", "18b", 0.1261, 0.4242, 0.8152], ["O", "18b", 0.1663, 0.4086, 0.5448], ["N", "18b", 0.0165, 0.1263, 0.6417], ["N", "18b", 0.0461, 0.1353, 0.3842]], "relaxed_in": "r²SCAN", "starting_structure": "a calculated one from the Materials Project"}, "values": {"r²SCAN_gap_without_the_coupling_eV": 4.31, "r²SCAN_gap_with_the_coupling_eV": 4.31, "valence_top_at": "Γ", "conduction_bottom_at": "zone-boundary point k = (0.5, 0.5, 0)", "valence_spin_splitting_meV": 0, "conduction_spin_splitting_meV": 0, "conduction_spin_splitting_coefficient_α_eV_Å": "under 0.05"}, "ground_state": {"method": "r²SCAN", "program": "dft", "energy_above_hull_meV_per_atom": 6, "magnetic_order": "none"}, "notes_on_the_results": {"notes": ["Without the coupling, neither edge is a threefold level that lies clear of the other bands, so no split-off energy is given.", "Spins at the valence edge: the band's two branches lie within 1 meV of each other. At Γ the level is fourfold, or nearly, so no one linear coefficient describes it.", "Spins at the conduction edge: the band's two branches lie within 1 meV of each other. Near the zone-boundary point k = (0.5, 0.5, 0) they have no splitting that is linear in k, or one with a coefficient under 0.05 eV Å."]}, "run_times": {"this_property": ["r²SCAN+SOC single point with band energies (42 atoms, 3×3×3 k-mesh, with a search for the band edges over many further k-points): 94 s on 16 vCPUs (AMD EPYC)."]}}